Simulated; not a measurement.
{"formula": "Hf4NbZn5", "space_group": "P4/mmm", "property": "plasma frequency and Fermi velocity", "method": {"name": "r²SCAN", "program": "The DFT code and BoltzTraP2 26.3.1", "known_error": "In our tests on 28 metals, its plasma frequencies missed the measured ones by 13% in the median and were mostly too high, most of all in the magnets Fe and FeSn, at 1.7 and 2.6 times the measured."}, "notes": ["BoltzTraP2 interpolated the bands from 1003 irreducible k-points. The sums over the Fermi surface are at 300 K, without spin–orbit coupling. The plasma frequency is Drude's, unscreened. All electrons are taken to have one mean free path λ, which isn't calculated. Correlations that make electrons heavier are left out.", "These are the figures of the magnetic order that is given, and can change much with that order."], "caution": "The crystal's structure or ground state is in some doubt; see the notes after the results.", "values": {"plasma_frequency_eV": 1.94, "rms_fermi_velocity_1e5_m_per_s": 3.52, "resistivity_times_mean_free_path_1e-16_ohm_m2": 49.8, "lowest_plasma_frequency_eV": 1.89, "highest_plasma_frequency_eV": 2.03, "resistivity_times_mean_free_path_along_best_axis_1e-16_ohm_m2": 48.1, "resistivity_times_mean_free_path_along_worst_axis_1e-16_ohm_m2": 50.7}, "structure": {"cell": {"a": 3.326, "c": 15.661}, "sites": [["Hf", "2g", 0, 0, 0.1924], ["Hf", "2g", 0, 0, 0.3974], ["Nb", "1a", 0, 0, 0], ["Zn", "1d", 0.5, 0.5, 0.5], ["Zn", "2h", 0.5, 0.5, 0.0927], ["Zn", "2h", 0.5, 0.5, 0.2944]], "relaxed_in": "r²SCAN", "starting_structure": "a calculated one from the Alexandria database"}, "ground_state": {"method": "r²SCAN", "program": "dft", "energy_above_hull_meV_per_atom": 60, "magnetic_order": "antiferromagnetic"}, "notes_on_the_results": {"notes": ["The plasma frequency is 1.89 eV in the ab plane and 2.03 along c, with a root mean square of 1.94. On their own k-mesh, these sums have 0.20 states per eV and atom at the Fermi level.", "The resistivity times λ is 50.7 × 10⁻¹⁶ Ω m² in the ab plane and 48.1 along c, with a harmonic mean of 49.8.", "The remaining notes are on the crystal's structure and ground state.", "Only some starts reach its moments, and DFT often gives such a metal moments that the real one lacks, so this one's may not be real."]}, "run_times": {"this_property": ["r²SCAN single point with band energies, 10 runs (20 atoms, 256 k-points, spin-polarised): from 23 s (bands at 72 k-points) to 5.4 min (bands at 320 k-points) on 16 vCPUs, summing to 28 min.", "BoltzTraP2, band interpolation and Boltzmann transport, 5 runs (20 atoms): from 3 s (22 bands, 30 irreducible k-points) to 17 s (26 bands, 1,003 irreducible k-points) on 4 vCPUs (AMD EPYC), summing to 33 s.", "Together these used 7.5 vCPU-hours."]}}